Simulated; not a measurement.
{"formula": "BaGa2SiSe6", "space_group": "P1", "property": "lattice thermal conductivity", "of": {"temperature_K": 300}, "method": {"name": "the phonons' Boltzmann equation with three-phonon, four-phonon and isotope scattering, and wave-like tunnelling between branches, on forces from r²SCAN+rVV10", "program": "The DFT code, phono3py 4.13 and FourPhonon 1.3, with our own scripts for the force constants", "known_error": "In our test of r²SCAN near 300 K on 44 crystals that are bonded in three dimensions, it lay typically 13% above single crystals' measured values and 50% above polycrystals', and one in ten was off by a factor of 2."}, "notes": ["The crystal is taken as perfectly ordered, and any mixing of its elements on one kind of site, as in a solid solution, would usually lower the conductivity, and greatly if their masses differ widely.", "The conductivity is a mean over directions, for the perfect lattice as it is at 0 K, whether or not that survives to this temperature.", "The force constants were fitted to the forces in 296 randomly displaced supercells, with Born charges found by perturbation theory with r²SCAN.", "The strongest bonds set the cubic forces' share, which says little of a loosely held atom.", "The carriers' medians are weighted by the heat that each mode carries, and that of the free path needn't be the product of the other two. These medians follow whichever modes still carry the heat, so more scattering can raise them.", "Branches are counted from the lowest at each wavevector.", "The phonons' mesh has 891 wavevectors, and a listed mode's share of the heat is that of all its equivalent wavevectors together. The modes nearest Γ also stand for the longer waves that the mesh misses, so their shares, and those of the lowest frequencies, depend on the mesh.", "Tunnelling between branches is in the conductivity, and is left out of the shares of the heat and of the medians.", "An element's sites are numbered in the order in which the structure lists them.", "Wavevectors q are in the reciprocal axes of the conventional cell.", "The remaining notes are on the crystal's structure and ground state.", "The gap in r²SCAN+rVV10 is typically 20 to 30% too narrow, by our tests."], "structure": {"cell": {"a": 6.411, "b": 6.518, "c": 6.644, "alpha": 98.99, "beta": 103.7, "gamma": 98.1}, "sites": [["Ba", "1a", 0, 0, 0], ["Ga", "1a", 0.5352, 0.395, 0.8318], ["Ga", "1a", 0.7988, 0.5354, 0.423], ["Si", "1a", 0.3809, 0.8255, 0.5637], ["Se", "1a", 0.1252, 0.5983, 0.2958], ["Se", "1a", 0.244, 0.131, 0.5821], ["Se", "1a", 0.4367, 0.7412, 0.8892], ["Se", "1a", 0.5724, 0.2576, 0.1487], ["Se", "1a", 0.6999, 0.8804, 0.4719], ["Se", "1a", 0.8844, 0.4487, 0.7651]], "relaxed_in": "r²SCAN+rVV10", "starting_structure": "a calculated one from the Materials Project"}, "values": {"conductivity_W_per_m_K": 0.9, "conductivity_by_axis_W_per_m_K": {"a": 0.86, "b": 0.95, "c": 0.85}, "principal_conductivities_W_per_m_K": [0.84, 0.87, 0.99], "isotopically_pure_conductivity_W_per_m_K": 0.93, "conductivity_in_100_nm_grains_W_per_m_K": 0.73, "conductivity_by_axis_within_one_100_nm_grain_W_per_m_K": {"a": 0.7, "b": 0.77, "c": 0.69}, "frequency_below_which_heat_is_carried_in_100_nm_grains_cm-1": {"50%": 33, "90%": 110}, "percent_of_heat_by_the_lowest_three_branches_in_100_nm_grains": 73, "lattice_thermal_diffusivity_mm2_per_s": 0.61, "isochoric_heat_capacity_MJ_per_m3_K": 1.47, "heat_carriers": {"median_free_path_nm": 17, "median_speed_km_per_s": 1.9, "median_lifetime_ps": 8.2, "percent_of_heat_capacity_that_carries_half_the_heat": 0.75}, "frequency_below_which_heat_is_carried_cm-1": {"50%": 30, "90%": 97}, "percent_of_heat_by_frequency_cm-1": {"0 to 20": 22, "20 to 40": 47, "40 to 60": 12, "60 to 80": 6, "80 to 100": 3, "100 to 120": 3, "120 to 140": 2, "over 140": 5}, "percent_of_heat_by_branch": {"1": 27, "2": 26, "3": 26, "4": 1, "5": 2, "6": 2, "7 to 30": 17}, "modes_that_carry_the_most_heat": [{"branch": 3, "at": "q = (0, 1/9, 0)", "equivalent_wavevectors": 2, "frequency_cm-1": 22, "speed_km_per_s": 3.7, "lifetime_ps": 26, "percent_of_heat": 3.0}, {"branch": 3, "at": "q = (1/11, 0, 0)", "equivalent_wavevectors": 2, "frequency_cm-1": 18, "speed_km_per_s": 3.7, "lifetime_ps": 24, "percent_of_heat": 2.2}, {"branch": 3, "at": "q = (0, 0, 1/9)", "equivalent_wavevectors": 2, "frequency_cm-1": 22, "speed_km_per_s": 3.6, "lifetime_ps": 20, "percent_of_heat": 2.1}, {"branch": 3, "at": "q = (1/11, 0, −1/9)", "equivalent_wavevectors": 2, "frequency_cm-1": 20, "speed_km_per_s": 3.2, "lifetime_ps": 26, "percent_of_heat": 2.1}, {"branch": 2, "at": "q = (1/11, 0, −1/9)", "equivalent_wavevectors": 2, "frequency_cm-1": 16, "speed_km_per_s": 2.7, "lifetime_ps": 28, "percent_of_heat": 1.6}, {"branch": 3, "at": "q = (1/11, −1/9, 0)", "equivalent_wavevectors": 2, "frequency_cm-1": 26, "speed_km_per_s": 3.6, "lifetime_ps": 14, "percent_of_heat": 1.4}, {"branch": 2, "at": "q = (0, 1/9, −1/9)", "equivalent_wavevectors": 2, "frequency_cm-1": 17, "speed_km_per_s": 2.4, "lifetime_ps": 27, "percent_of_heat": 1.2}, {"branch": 1, "at": "q = (1/11, 0, 0)", "equivalent_wavevectors": 2, "frequency_cm-1": 7, "speed_km_per_s": 1.8, "lifetime_ps": 54, "percent_of_heat": 1.2}], "heat_capacity_weighted_anharmonic_linewidth_percent_of_frequency": 2.0, "cubic_forces_at_classical_thermal_displacements_percent_of_harmonic": 17, "four_phonon_percent_of_heat_carrying_phonons_scattering": 12, "tunnelling_percent_of_conductivity": 11}, "ground_state": {"method": "r²SCAN+rVV10", "program": "dft", "energy_above_hull_meV_per_atom": 0, "magnetic_order": "none"}, "notes_on_the_results": {"notes": ["The direction of the lowest principal value lies 32° from c.", "The conductivity would be 13% higher without four-phonon scattering, and unchanged in the relaxation-time approximation.", "Our own correction for the longest sound waves, which phono3py's mesh samples poorly, gives 12% of the conductivity.", "The grains' walls are taken to scatter every phonon. The conductivity in grains includes 0.10 W/(m K) of tunnelling, which was calculated again with the walls' scattering added to the modes' widths. The values by axis within one grain include tunnelling.", "Tunnelling isn't calculated again for the mean values without four-phonon scattering and with one isotope of each element, but is held at 0.10 W/(m K).", "By the fitted force constants, the lowest optical mode at Γ is 51 cm⁻¹, with 77% of its kinetic energy on Ba and 16% on Se; and the lowest mode of the waves that double the cell, at q = (0, 0, 1/2), is 27 cm⁻¹, moving the atoms mostly along a, with 53% of its kinetic energy on Se (12% on Se5 and 12% on Se3), 28% on Ba and 15% on Ga. Under 40 cm⁻¹ the fit can be off by tens of cm⁻¹, and can hide a weak instability. A mode can be low because its atoms are heavy, so these shares needn't show which atom is held most loosely.", "A separate calculation of its harmonic spectrum, by frozen waves, found no imaginary mode at its own wavevectors."]}, "run_times": {"this_property": ["Drawing of randomly displaced supercells: 2 s on 4 vCPUs (AMD EPYC).", "r²SCAN+rVV10 single point, 288 runs: from 7 s (30 atoms, 2×2×2 k-mesh) to 23 s (50 atoms, 9 k-points) on 16 vCPUs (AMD EPYC), summing to 58 min.", "r²SCAN+rVV10 single point, 12 runs (40 atoms, 4 k-points): 17 to 24 s each on 4 vCPUs (AMD EPYC), summing to 3.9 min.", "r²SCAN DFPT permittivity and Born charges with their ground state (10 atoms, 60 k-points, further k-points of its own for the field's response): 48 s on 16 vCPUs (AMD EPYC).", "phono3py and FourPhonon, phonon Boltzmann transport with three-phonon scattering and randomly sampled four-phonon processes, after a fit of force constants to given forces (10 atoms, 891 three-phonon q-points): 14 min on 16 vCPUs (AMD EPYC).", "Together these used 20 vCPU-hours."]}}